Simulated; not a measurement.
{"formula": "Nd4NI3Cl2", "space_group": "C2/m", "property": "band gap", "method": {"name": "HSE06, without phonons or spin–orbit coupling", "program": "our DFT code", "known_error": "In our tests HSE06 closed several narrow gaps, of up to 0.3 eV, and an optical one of 0.75 eV. A zero can also be false where the real crystal has a lower symmetry."}, "notes": ["The calculation keeps the crystal's symmetry, so it could miss a gap that needs orbitals or charges to order, or atoms to pair.", "The remaining notes are on the crystal's structure and ground state.", "Nd is calculated as trivalent, with its 4f electrons held in the core, so their moment and levels are left out. Its PAW file is pslibrary's, regenerated with an added f projector that was set by agreement with VASP.", "Nd is really divalent in salts such as its diiodide, but is held trivalent here. This crystal's salt-forming anions can't take three electrons from each Nd, so it may really hold Nd²⁺, with another gap, volume and energy, or lie above a mixture that does.", "The ground state's values with spin–orbit coupling are our DFT code's without it, plus the changes that VASP finds in r²SCAN, since our DFT code can't add it with our PAW files that hold 4f electrons in the core."], "caution": "Some of these results are doubtful; see the notes after them.", "structure": {"cell": {"a": 18.301, "b": 3.942, "c": 8.535, "beta": 100.88}, "sites": [["Nd", "4i", 0.1361, 0, 0.0655], ["Nd", "4i", 0.4987, 0, 0.1941], ["N", "2a", 0, 0, 0], ["I", "2c", 0, 0, 0.5], ["I", "4i", 0.3243, 0, 0.2007], ["Cl", "4i", 0.3468, 0, 0.6897]], "relaxed_in": "r²SCAN+rVV10", "starting_structure": "a calculated one from the Open Quantum Materials Database"}, "values": {"band_gap_eV": 0.0}, "ground_state": {"method": "r²SCAN+rVV10", "program": "our DFT code", "energy_above_hull_meV_per_atom": 15, "band_gap_eV": 0.0, "band_gap_with_spin_orbit_eV": 0.0, "magnetic_order_without_4f_moments": "none"}, "notes_on_the_results": {"notes": ["The valence and conduction bands overlap, by at least 0.03 eV.", "With spin–orbit coupling a gap may open where bands touch or cross."]}, "run_times": {"this_property": ["Our DFT code, HSE06 single point with band energies (10 atoms, 64 k-points, bands at 7 k-points): 8.7 min on 16 vCPUs (Intel Xeon)."]}}